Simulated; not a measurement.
{"formula": "Y5ScRh6", "space_group": "Cmmm", "property": "Bader charges", "method": {"name": "r²SCAN, with Bader's analysis of the density", "program": "our DFT code", "known_error": "In our tests on over 100 crystals, our DFT code's and VASP's mean charges of an element differed by 0.01 e in the median, and by about 0.3 e at most, in perchlorates, where our DFT code's match a calculation with all the electrons."}, "notes": ["A Bader charge is not an oxidation state: in a salt it's usually smaller, and in an alloy it also counts how the atoms share the space.", "Our own script averages the atoms' charges, and gives any maximum of the density on a bond between two like atoms of a non-metal or metalloid to those atoms.", "Electrons between the atoms, as in an electride, count as an atom's unless the density has a maximum there."], "values": {"mean_charges_e": {"Y": 1.61, "Sc": 1.58, "Rh": -1.6}, "mean_basin_volumes_Å3": {"Y": 14.3, "Sc": 10.9, "Rh": 25.0}}, "structure": {"cell": {"a": 4.786, "b": 14.352, "c": 6.768}, "sites": [["Y", "2a", 0, 0, 0], ["Y", "4i", 0, 0.3335, 0], ["Y", "4j", 0, 0.3352, 0.5], ["Sc", "2d", 0, 0, 0.5], ["Rh", "4l", 0, 0.5, 0.2591], ["Rh", "8n", 0, 0.163, 0.2549]], "relaxed_in": "r²SCAN", "starting_structure": "a calculated one from the Alexandria database"}, "ground_state": {"method": "r²SCAN", "program": "our DFT code", "energy_above_hull_meV_per_atom": 19, "magnetic_order": "none"}, "run_times": {"this_property": ["Our DFT code, r²SCAN single point with Bader charges (12 atoms, 384 k-points): 16 s on 16 vCPUs (AMD EPYC)."]}}